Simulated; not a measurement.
{"formula": "C8H9NO2S", "space_group": "P-1", "property": "orbital make-up of the electronic states", "method": {"name": "r²SCAN+rVV10, with Löwdin's projections of the states", "program": "our DFT code", "known_error": "In our tests on 61 crystals, our DFT code and VASP agreed within 0.05 eV on a centre and 1 point on a share nine times in ten, but another choice of orbitals often changes a share by 10 to 60% of itself, and typically moves a centre by 0.1 eV, or by 0.3 for an early metal's d and 0.7 for a metal's p."}, "notes": ["Our DFT code projects the states on free atoms' orbitals, made orthogonal by Löwdin's method, and our own script averages over energy, so counts and shares are approximate.", "A shell's centre is the mean energy of the middle 80% of its filled states, over all its element's atoms, and its marks are the means around their 10% and 90% points. Its count includes its share of the bonds, so a formally empty shell has one too.", "What a shell has below the lowest energy that is counted, as in the 2s bands of N, O and F, is left out, so its count can be short.", "Energies are from the valence-band top, and states are counted down to −12 eV. A shell may have gaps between its marks, so its centre is a mean and needn't be a level. Weight in a distant band can pull a mark far out, and the centre too.", "The shares of the highest filled and the lowest empty state are means over any states that are degenerate with them. Those within 0.3 eV can differ, since a flatter band nearby can outweigh that state.", "The rest of the states lies in shells that aren't named, such as most elements' outer s, or in no orbital, as between the atoms.", "The remaining notes are on the crystal's structure and ground state.", "In a crystal of molecules, the gap in r²SCAN+rVV10 was typically 35 to 45% narrower than by G₀W₀ in our tests."], "values": {"filled_shells": {"C 2p": {"electrons_per_atom": 2.7, "centre_eV": -5.32, "lower_mark_eV": -9.5, "upper_mark_eV": -1.7}, "H 1s": {"electrons_per_atom": 0.6, "centre_eV": -6.69, "lower_mark_eV": -9.8, "upper_mark_eV": -3.6}, "O 2p": {"electrons_per_atom": 4.7, "centre_eV": -3.58, "lower_mark_eV": -7.7, "upper_mark_eV": -1.3}, "N 2p": {"electrons_per_atom": 3.9, "centre_eV": -7.9, "lower_mark_eV": -9.7, "upper_mark_eV": -4.3}, "S 3p": {"electrons_per_atom": 3.9, "centre_eV": -2.79, "lower_mark_eV": -6.7, "upper_mark_eV": -0.1}}, "shares_within_0.3_eV_of_the_valence_band_top_percent": {"S 3p": 53, "C 2p": 37, "O 2p": 5, "H 1s": 2, "N 2p": 1, "the rest": 2}, "shares_within_0.3_eV_of_the_conduction_band_bottom_percent": {"C 2p": 88, "H 1s": 1, "O 2p": 1, "S 3p": 1, "the rest": 8}, "shares_of_the_highest_filled_state_percent": {"S 3p": 53, "C 2p": 37, "O 2p": 5, "H 1s": 2, "N 2p": 2, "the rest": 2}, "shares_of_the_lowest_empty_state_percent": {"C 2p": 89, "H 1s": 1, "the rest": 9}}, "structure": {"cell": {"a": 6.599, "b": 7.992, "c": 8.425, "alpha": 80.2, "beta": 65.99, "gamma": 77.15}, "sites": [["C", "2i", -0.0008, 0.2896, 0.4916], ["C", "2i", 0.0093, 0.824, 0.3629], ["C", "2i", 0.1714, 0.6845, 0.5731], ["C", "2i", 0.188, 0.9136, 0.2813], ["C", "2i", 0.3536, 0.772, 0.486], ["C", "2i", 0.3614, 0.8864, 0.3404], ["C", "2i", 0.3725, 0.5542, 0.8127], ["C", "2i", 0.385, 0.7247, 0.8635], ["H", "2i", 0.0328, 0.1072, 0.1498], ["H", "2i", 0.1239, 0.1553, 0.6859], ["H", "2i", 0.1408, 0.357, 0.4244], ["H", "2i", 0.2345, 0.9716, 0.0211], ["H", "2i", 0.3021, 0.1225, 0.1114], ["H", "2i", 0.3615, 0.4595, 0.9252], ["H", "2i", 0.4898, 0.7536, 0.5308], ["H", "2i", 0.5007, 0.9571, 0.2759], ["H", "2i", 0.4693, 0.4912, 0.2925], ["O", "2i", 0.2259, 0.851, 0.881], ["O", "2i", 0.4398, 0.274, 0.1128], ["N", "2i", 0.1923, 0.0369, 0.1323], ["S", "2i", 0.1353, 0.5446, 0.7643]], "relaxed_in": "r²SCAN+rVV10", "starting_structure": "a measured one from the Crystallography Open Database"}, "ground_state": {"method": "r²SCAN+rVV10", "program": "our DFT code", "energy_above_hull_meV_per_atom": 156, "magnetic_order": "none"}, "run_times": {"this_property": ["Our DFT code, r²SCAN+rVV10 single point with density of states (42 atoms, 80 k-points, 560-point k-mesh for the density of states): 86 s on 16 vCPUs (AMD EPYC)."]}}